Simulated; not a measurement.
{"formula": "La2Ru4IrB4", "space_group": "Fmmm", "property": "electric field gradients and quadrupole couplings", "method": {"name": "r²SCAN", "program": "dft", "known_error": "These runs use's own PAW data, which differ from the ground state's."}, "notes": ["The gradients are for atoms at rest. Vzz is the tensor's principal value of largest size. A coupling is the size of eQVzz/h, for the isotope's tabulated quadrupole moment Q (Stone, IAEA, INDC(NDS)-0833, 2021). A site's number counts its element's sites in the structure's order.", "Spin–orbit coupling is left out, which can move the gradients at and beside Ir. In our tests it moved some heavy elements' by next to nothing, and Bi's in Bi₂Se₃ by over half."], "caution": "Some of these results are doubtful; see the notes after them.", "structure": {"cell": {"a": 5.595, "b": 9.771, "c": 11.56}, "sites": [["La", "8i", 0, 0, 0.3596], ["Ru", "8e", 0.25, 0.25, 0], ["Ru", "8f", 0.25, 0.25, 0.25], ["Ir", "4a", 0, 0, 0], ["B", "16m", 0, 0.1696, 0.1289]], "relaxed_in": "r²SCAN", "starting_structure": "a calculated one from the Open Quantum Materials Database"}, "values": {"sites": {"La": {"Vzz_1e21_V_per_m2": -22.7, "asymmetry": 0.88, "isotope": "139La", "quadrupole_coupling_size_MHz": 113, "highest_NQR_line_MHz": 22.2}, "Ru1": {"Vzz_1e21_V_per_m2": 8.01, "asymmetry": 0.06, "isotope": "101Ru", "quadrupole_coupling_size_MHz": 89.1, "highest_NQR_line_MHz": 26.7}, "Ru2": {"Vzz_1e21_V_per_m2": 16.0, "asymmetry": 0.33, "isotope": "101Ru", "quadrupole_coupling_size_MHz": 178, "highest_NQR_line_MHz": 52.3}, "Ir": {"Vzz_1e21_V_per_m2": 21.0, "asymmetry": 0.94, "Vzz_axis": "along a", "isotope": "191Ir", "quadrupole_coupling_size_MHz": 415, "highest_NQR_line_MHz": 236}, "B": {"Vzz_1e21_V_per_m2": 0.84, "asymmetry": 0.28, "isotope": "11B", "quadrupole_coupling_size_MHz": 0.822, "highest_NQR_line_MHz": 0.416}}}, "ground_state": {"method": "r²SCAN", "program": "dft", "energy_above_hull_meV_per_atom": 17, "magnetic_order": "none"}, "notes_on_the_results": {"notes": ["By Löwdin's projections in the DFT code, Ir's d orbitals hold 7.86 electrons, and dxy + dx²−y² − (dxz + dyz)/2 − dz² is −0.26, with z along the axis of Vzz. These counts move charge from anions to cations, so they compare only between sites with like neighbours, and to about 0.03 electron. A positive imbalance makes Vzz more positive, but uneven p orbitals, which aren't counted, often outweigh it.", "The gradient at Ir is less sure than the known error says.", "At La, Ru1, Ru2 and B, a coarser mesh of k-points may change the gradient by up to a quarter, or by 0.04 × 10²¹ V/m² where it is small.", "Where the asymmetry is near 1, Vzz's sign and axis say little."]}, "run_times": {"this_property": ["r²SCAN single point with electric field gradients (11 atoms, 1,372 k-points): 86 s on 4 vCPUs (Intel Xeon).", "r²SCAN single point with electric field gradients on a coarser k-mesh as a check (11 atoms, 640 k-points): 66 s on 4 vCPUs (Intel Xeon).", "r²SCAN single point (11 atoms, 640 k-points): 13 s on 16 vCPUs (AMD EPYC).", "Together these used 14 vCPU-minutes."]}}